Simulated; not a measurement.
{"formula": "Rb3Li2GaMo4O16", "space_group": "I-42d", "property": "Bader charges", "method": {"name": "r²SCAN, with Bader's analysis of the density", "program": "our DFT code", "known_error": "In our tests on over 100 crystals, our DFT code's and VASP's mean charges of an element differed by 0.01 e in the median, and by about 0.3 e at most, in perchlorates, where our DFT code's match a calculation with all the electrons."}, "notes": ["Sites are numbered by element in the order of the structure's list, and are given only where an element's atoms differ by 0.05 e or more.", "A Bader charge is not an oxidation state: in a salt it's usually smaller, and in an alloy it also counts how the atoms share the space.", "Our own script averages the atoms' charges, and gives any maximum of the density on a bond between two like atoms of a non-metal or metalloid to those atoms.", "The remaining notes are on the crystal's structure and ground state.", "In a wide-gap oxide of Ti, V, Nb, Ta, Mo or W, the gap in r²SCAN is typically 0 to 15% below the measured edge of absorption, by our tests."], "structure": {"cell": {"a": 11.818, "c": 11.908}, "sites": [["Rb", "4a", 0, 0, 0], ["Rb", "8d", 0.3634, 0.25, 0.125], ["Li", "8d", 0.8756, 0.25, 0.125], ["Ga", "4b", 0, 0, 0.5], ["Mo", "16e", 0.1048, 0.1427, 0.2699], ["O", "16e", 0.0297, 0.6472, 0.0417], ["O", "16e", 0.0619, 0.6918, 0.4354], ["O", "16e", 0.0754, 0.6005, 0.6608], ["O", "16e", 0.1644, 0.2217, 0.9733]], "relaxed_in": "r²SCAN", "starting_structure": "a measured one from the Crystallography Open Database"}, "values": {"mean_charges_e": {"Rb": 0.9, "Li": 0.9, "Ga": 1.99, "Mo": 2.7, "O": -1.08}, "charges_of_unlike_sites_e": {"O1": -1.08, "O2": -0.97, "O3": -1.21, "O4": -1.08}, "mean_basin_volumes_Å3": {"Rb": 25.5, "Li": 3.0, "Ga": 8.8, "Mo": 11.0, "O": 17.5}}, "ground_state": {"method": "r²SCAN", "program": "our DFT code", "energy_above_hull_meV_per_atom": 9, "magnetic_order": "none"}, "run_times": {"this_property": ["Our DFT code, r²SCAN single point with Bader charges (52 atoms, 4×4×4 k-mesh): 43 s on 16 vCPUs (Intel Xeon)."]}}